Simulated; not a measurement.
{"formula": "Ti2Ni9In", "space_group": "P4/mmm", "property": "magnetic moments under pressure", "method": {"name": "r²SCAN, from cells of slightly less and more volume with the shape and atoms relaxed, at 0 K", "program": "dft", "known_error": "In our tests of r²SCAN on three strongly magnetic metals, the net moment's fall with pressure was within 12% of the measured one in two of them, but three times too small in YFe₂, and in 29 crystals whose d ln m/d ln V was 1 or more, another meta-GGA found no magnetic order in half, and typically differed by a factor of two in the rest."}, "caution": "The crystal's structure or ground state is in some doubt; see the notes after the results.", "values": {"log_moment_slope_with_log_volume": 2.66, "hydrostatic_bulk_modulus_GPa": 199}, "structure": {"cell": {"a": 3.614, "c": 10.822}, "sites": [["Ti", "2g", 0, 0, 0.3351], ["Ni", "1c", 0.5, 0.5, 0], ["Ni", "2e", 0, 0.5, 0.5], ["Ni", "2h", 0.5, 0.5, 0.3375], ["Ni", "4i", 0, 0.5, 0.1772], ["In", "1a", 0, 0, 0]], "relaxed_in": "r²SCAN", "starting_structure": "a calculated one from the Alexandria database"}, "ground_state": {"method": "r²SCAN", "program": "dft", "energy_above_hull_meV_per_atom": 18, "magnetic_order": "ferromagnetic", "kind_of_order_is_decided_in_this_method": false}, "notes_on_the_results": {"notes": ["With 2% less and more volume (steps of 0.02 in ln V), and the shape and atoms relaxed, in the same magnetic order, the pressure changes by +4.16 and −3.78 GPa, which is a bulk modulus of 199 GPa. Each 1% of volume changes a by 0.33% and c by 0.34%.", "The integral of the spin density's size, which is 0.09 μB per atom, changes by −5.37% when squeezed and by +5.26% when stretched, so d ln m/d ln V is 2.66. The net moment changes by −0.015 and +0.013 μB per formula unit.", "The remaining notes are on the crystal's structure and ground state.", "The magnetic order is undecided, since no order with opposed spins was tried. DFT often gives a metal weak moments that the real one lacks, so this one's may not be real."]}, "run_times": {"this_property": ["r²SCAN relaxation in a fixed cell, 7 runs (12 atoms, 588 k-points, spin-polarised): from 21 s (1 step) to 44 s (3 steps) on 16 vCPUs (Intel Xeon), summing to 3.6 min."]}}